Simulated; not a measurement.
{"series": "MoBr4* + Al* → MoBr3* + AlBr* on Mo(110)", "what_changes": "the layer that covers the face", "about": "These values are gathered from the members' own records, and the series may have further members that aren't given here. A pair of members is compared in the methods that have both. The methods disagree on it if two put it in opposite orders, each by more than any stated margin, and it's otherwise too close to tell if one is within that margin. Signs are counted likewise. A percentage is null where the mean size is within the margin. Agreement between methods doesn't show that they're right.", "quantities": [{"quantity": "the top above the reactants, in eV", "methods_and_checks": ["Plane-wave PAW DFT. rev-vdW-DF2 made the structures and vibrations, from starts that learned potentials proposed, and r²SCAN+rVV10, optB88-vdW and RPBE are single points on those structures. optB88-vdW is close kin to rev-vdW-DF2, so their agreement shows little. RPBE has no dispersion, so it binds large fragments too weakly, to the slab and to each other. A star marks what is adsorbed. Energies are electronic, with no zero-point energy unless they say so. PET-MAD ran with D3 dispersion. A covered cell keeps its whole layer, and no barrier to getting through that is counted. Against 15 barriers of small molecules on Ru, Rh, Ir and NiAl, derived from measurements (three are those of functionals that match molecular beams, one of them RPBE), the mean absolute error was 0.41 eV (46% of the mean size) in rev-vdW-DF2, 0.50 (55%) in r²SCAN+rVV10, 0.35 (39%) in optB88-vdW and 0.16 (18%) in RPBE. On average rev-vdW-DF2 put the 7 from the gas 0.56 eV (77%) too low, the 5 splittings on the surface 0.29 eV (31%) too low and the 3 recombinations 0.28 eV (22%) too high. In rev-vdW-DF2, 29 differences between them of over 0.2 eV (0.87 on average) were 58% off, and 86% had the right sign. So rev-vdW-DF2 missed our pass mark (0.2 eV and 25%, with differences under 50% off and 85% right in sign). RPBE met it. Trends between faces are barely tested. No measured case had a halogen, a precursor or a large ligand, or was on Mo or a silicide. That check is of clean faces. Among spectators only two values were checked, water's binding among O on Ru and CO's barrier to burning among O on Rh (with 0.44 of a layer, against the measured 0.5), and the mean absolute error was 0.18 eV (20% of the mean size) in rev-vdW-DF2, 0.33 (37%) in r²SCAN+rVV10, 0.18 (21%) in optB88-vdW and 0.27 (30%) in RPBE. These are too few for a pass."], "members": [{"member": "none", "rev-vdW-DF2": 0.4, "r²SCAN+rVV10": 0.52, "optB88-vdW": 0.41, "RPBE": 0.45}, {"member": "Al*, 16 in the cell, or 14.3 a nm²", "note": "Its own record lists doubts.", "rev-vdW-DF2": 0.41, "r²SCAN+rVV10": 0.65, "optB88-vdW": 0.33, "RPBE": 0.31}], "agreement": {"margin": 0.05, "all methods but RPBE": {"on_each_member's_sign": {"agree": 2, "disagree": 0}, "on_each_pair's_order": {"agree": 0, "disagree": 1}}, "all methods": {"on_each_member's_sign": {"agree": 2, "disagree": 0}, "on_each_pair's_order": {"agree": 0, "disagree": 1}}, "r²SCAN+rVV10 against rev-vdW-DF2": {"on_each_member's_sign": {"agree": 2, "disagree": 0}, "on_each_pair's_order": {"agree": 0, "disagree": 0, "too_close_to_tell": 1}, "mean_difference": 0.18, "mean_absolute_difference_as_percent_of_the_mean_size": 44.4, "mean_absolute_difference_in_changes_between_members_as_percent_of_their_mean_size": null}, "optB88-vdW against rev-vdW-DF2": {"on_each_member's_sign": {"agree": 2, "disagree": 0}, "on_each_pair's_order": {"agree": 0, "disagree": 0, "too_close_to_tell": 1}, "mean_difference": -0.035, "mean_absolute_difference_as_percent_of_the_mean_size": 11.1, "mean_absolute_difference_in_changes_between_members_as_percent_of_their_mean_size": null}, "RPBE against rev-vdW-DF2": {"on_each_member's_sign": {"agree": 2, "disagree": 0}, "on_each_pair's_order": {"agree": 0, "disagree": 0, "too_close_to_tell": 1}, "mean_difference": -0.025, "mean_absolute_difference_as_percent_of_the_mean_size": 18.5, "mean_absolute_difference_in_changes_between_members_as_percent_of_their_mean_size": null}}}]}